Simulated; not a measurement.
{"formula": "OsS2", "space_group": "Pa-3", "property": "relaxed structure and ground state", "method": {"name": "HSEsol", "program": "dft", "in_general": "The crystal is relaxed with density functional theory in a plane-wave PAW code, using HSEsol, a hybrid of PBEsol with a quarter of exact exchange at short range, with spin. DFT starts from a learned potential's guess (PET-MAD or PET-OMat) where that lies near the starting structure, and from the starting structure too where the guess goes far. A few collinear magnetic orders are tried wherever a moment survives, and the relaxation keeps the starting symmetry unless such an order lowers it. All this is at 0 K, for perfectly ordered crystals, without zero-point energy, spin–orbit coupling, a Hubbard U or long-range dispersion forces. Here r²SCAN relaxes each crystal first and searches its magnetic orders. HSEsol then relaxes it again on a coarser k-mesh, and its energy is corrected to the usual mesh by the change that r²SCAN shows between the two. In HSE06, where we tested it, that leaves an error of about 2 meV per atom in an insulator, and up to 20 in a metal. Where both functionals give a crystal no moments and a gap of over 0.15 eV, and r²SCAN shows that the coarser mesh displaces its structure, that is corrected in the same way.", "caveats": ["HSEsol keeps HSE06's screening length, which HSE06's authors chose partly by its agreement with 13 solids' measured band gaps, and this crystal may have been among them."]}, "values": {"volume_Å3_per_atom": 14.4, "density_g_per_cm3": 9.78, "formation_energy_eV_per_atom": -0.639, "band_gap_eV": 1.02, "least_direct_gap_eV": 1.43, "magnetic_order": "none"}, "structure": {"cell": {"a": 5.57}, "sites": [["Os", "4a", 0, 0, 0], ["S", "8c", 0.3875, 0.3875, 0.3875]], "relaxed_in": "HSEsol", "starting_structure": "a measured one from the Crystallography Open Database", "before_relaxation": {"space_group": "Pa-3", "cell": {"a": 5.619}, "sites": [["Os", "4a", 0, 0, 0], ["S", "8c", 0.3862, 0.3862, 0.3862]]}}, "measured": ["Measured at an unlisted temperature: a = 5.619 Å (Stingl et al., Zeitschrift für Kristallographie, 1992; COD 9008419). The relaxed volume is 2.6% smaller. In the measured cell, the relaxed fractional coordinates put every atom within 0.02 Å of its measured place."], "notes_on_the_results": {"notes": ["Relaxed OsS₂: space group Pa-3, 12 atoms in the primitive cell, 14.40 Å³ per atom, 9.78 g/cm³", "Neighbours: Os has 6 S at 2.33 Å [OsS₆ octahedron, angles 86 to 94°]. S has 1 S at 2.17 Å and 3 Os at 2.33 Å. The shortest Os–Os distance is 3.94 Å.", "Formation energy: −0.639 eV per atom, from hcp Os (space group P6_3/mmc) and orthorhombic S₈ (space group Fddd).", "Magnetism: no moments. No lower state with moments came from a search in r²SCAN, or from a start with high spins in HSEsol.", "r²SCAN had relaxed the crystal to 14.94 Å³ per atom.", "Band gap (HSEsol): 1.02 eV, indirect, from a point near k = (0.45, 0, 0) to Γ. The least direct gap is 1.43 eV, at Γ. On this structure r²SCAN's gap is 0.39 eV, and its least direct gap is 0.65 eV. Here k is in the reciprocal axes of the conventional cell."]}, "run_times": {"this_calculation": ["r²SCAN single point, 7 runs (12 atoms): from 2 s (5×5×5 k-mesh, light settings) to 13 s (54 k-points, spin-polarised) on 4 vCPUs, summing to 39 s.", "r²SCAN relaxation (12 atoms, 5×5×5 k-mesh, 4 steps): 13 s on 4 vCPUs (Intel Xeon).", "HSEsol single point, 4 runs (12 atoms, 54 k-points): from 18 s to 66 s (spin-polarised) on 16 vCPUs, summing to 2.6 min.", "PBEsol+U single point (12 atoms, 3×3×3 k-mesh, spin-polarised): 5 s on 4 vCPUs (Intel Xeon).", "HSEsol relaxation (12 atoms, 54 k-points, 5 steps): 2.2 min on 16 vCPUs (Intel Xeon).", "r²SCAN single point with band energies, 3 runs (12 atoms, 128 k-points): from 7 s (bands at 58 k-points) to 11 s (bands at 13 k-points) on 4 vCPUs, summing to 25 s.", "HSEsol single point with band energies (12 atoms, 5×5×5 k-mesh, bands at 2 k-points): 34 s on 16 vCPUs (AMD EPYC).", "Together these used 92 vCPU-minutes."]}}